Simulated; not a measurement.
{"series": "Binding of NO₃⁻, to give Ga(III) with n × nitrate, at a net charge of +3 − n", "what_changes": "the number of ligands, n", "about": "These values are gathered from the members' own records, and the series may have further members that aren't given here. A pair of members is compared in the methods that have both. The methods disagree on it if two put it in opposite orders, each by more than any stated margin, and it's otherwise too close to tell if one is within that margin. Signs are counted likewise. A percentage is null where the mean size is within the margin. Agreement between methods doesn't show that they're right.", "quantities": [{"quantity": "log₁₀ K of binding, with 12 outer waters", "methods_and_checks": ["Single points in def2-TZVPD and SMD water, with any CCSD(T) in a local approximation (DLPNO) and near its basis limit, on B3LYP-D4's structures and vibrations of the lowest forms that a learned potential proposed, at 25 °C. Any CCSD(T) has ωB97M-V's outer waters. All methods share their arrangements, which scatter by about 6 kJ/mol a solute, so small differences between members may be chance. Against 553 binding constants that were measured, or follow from measured constants, ωB97M-V's values with 12 outer waters were 2.5 powers of ten off on average (50% of their mean size), with a mean error of +1.8. The other methods' average misses were: PBE0-D3(BJ) 3.3, r²SCAN-D4 2.9, CCSD(T) 2.5 (on 131). Between like-charged cases that differ only in the ion or the ligand, the 2741 changes were off by 67% of their measured mean size, and 92% of the 1754 of a power of ten or more had the right sign. Within one oxidation state, the 2708 changes were off by 67% of their measured mean size, and 92% of the 1736 of a power of ten or more had the right sign. The check of ωB97M-V, whose marks were 2 powers of ten, 50% and 85%, was missed."], "members": [{"member": "n = 1", "note": "[Ga(H₂O)₆]³⁺ + NO₃⁻ ⇌ [Ga(NO₃)(H₂O)₅]²⁺ + H₂O.", "ωB97M-V": -0.9, "PBE0-D3(BJ)": 0.2, "r²SCAN-D4": 0.2, "CCSD(T)": 0.7}, {"member": "n = 2", "note": "[Ga(NO₃)(H₂O)₅]²⁺ + NO₃⁻ ⇌ [Ga(NO₃)₂(H₂O)₄]⁺ + H₂O.", "ωB97M-V": 0.4, "PBE0-D3(BJ)": 0.6, "r²SCAN-D4": 0.9, "CCSD(T)": 1.4}, {"member": "n = 3", "note": "[Ga(NO₃)₂(H₂O)₄]⁺ + NO₃⁻ ⇌ [Ga(NO₃)₃(H₂O)₃] + H₂O.", "ωB97M-V": -5.4, "PBE0-D3(BJ)": -5.8, "r²SCAN-D4": -5.8}], "agreement": {"margin": 0.5, "all methods": {"on_each_member's_sign": {"agree": 1, "disagree": 1, "too_close_to_tell": 1}, "on_each_pair's_order": {"agree": 2, "disagree": 0, "too_close_to_tell": 1}}, "PBE0-D3(BJ) against ωB97M-V": {"on_each_member's_sign": {"agree": 1, "disagree": 0, "too_close_to_tell": 2}, "on_each_pair's_order": {"agree": 2, "disagree": 0, "too_close_to_tell": 1}, "mean_difference": 0.3, "mean_absolute_difference_as_percent_of_the_mean_size": 25.4, "mean_absolute_difference_in_changes_between_members_as_percent_of_their_mean_size": 25.9}, "r²SCAN-D4 against ωB97M-V": {"on_each_member's_sign": {"agree": 1, "disagree": 0, "too_close_to_tell": 2}, "on_each_pair's_order": {"agree": 3, "disagree": 0}, "mean_difference": 0.4, "mean_absolute_difference_as_percent_of_the_mean_size": 29.9, "mean_absolute_difference_in_changes_between_members_as_percent_of_their_mean_size": 25.9}, "CCSD(T) against ωB97M-V": {"on_each_member's_sign": {"agree": 0, "disagree": 1, "too_close_to_tell": 1}, "on_each_pair's_order": {"agree": 1, "disagree": 0}, "mean_difference": 1.3, "mean_absolute_difference_as_percent_of_the_mean_size": 200.0, "mean_absolute_difference_in_changes_between_members_as_percent_of_their_mean_size": 46.2}}}, {"quantity": "log₁₀ K of binding, with no outer waters", "methods_and_checks": ["Single points in def2-TZVPD and SMD water, with any CCSD(T) in a local approximation (DLPNO) and near its basis limit, on B3LYP-D4's structures and vibrations of the lowest forms that a learned potential proposed, at 25 °C. Each species' form was chosen by ωB97M-V, allowing for outer waters, and so needn't be its lowest without them, or in another method. Against 553 binding constants that were measured, or follow from measured constants, ωB97M-V's values with no outer waters were 9.3 powers of ten off on average (185% of their mean size), with a mean error of +9.3. The other methods' average misses were: PBE0-D3(BJ) 10.0, r²SCAN-D4 10.1, LC-ωPBE-D3(BJ) 10.4, CCSD(T) 9.1 (on 188). Between like-charged cases that differ only in the ion or the ligand, the 2741 changes were off by 121% of their measured mean size, and 93% of the 1754 of a power of ten or more had the right sign. Within one oxidation state, the 2708 changes were off by 120% of their measured mean size, and 93% of the 1736 of a power of ten or more had the right sign. The check of ωB97M-V, whose marks were 2 powers of ten, 50% and 85%, was missed."], "members": [{"member": "n = 1", "note": "[Ga(H₂O)₆]³⁺ + NO₃⁻ ⇌ [Ga(NO₃)(H₂O)₅]²⁺ + H₂O.", "ωB97M-V": 2.7, "PBE0-D3(BJ)": 2.6, "r²SCAN-D4": 3.4, "LC-ωPBE-D3(BJ)": 2.2, "CCSD(T)": 4.3}, {"member": "n = 2", "note": "[Ga(NO₃)(H₂O)₅]²⁺ + NO₃⁻ ⇌ [Ga(NO₃)₂(H₂O)₄]⁺ + H₂O.", "ωB97M-V": 1.7, "PBE0-D3(BJ)": 1.8, "r²SCAN-D4": 2.5, "LC-ωPBE-D3(BJ)": 1.2, "CCSD(T)": 2.6}, {"member": "n = 3", "note": "[Ga(NO₃)₂(H₂O)₄]⁺ + NO₃⁻ ⇌ [Ga(NO₃)₃(H₂O)₃] + H₂O.", "ωB97M-V": 1.4, "PBE0-D3(BJ)": 1.2, "r²SCAN-D4": 2.0, "LC-ωPBE-D3(BJ)": 0.8}], "agreement": {"margin": 0.5, "all methods": {"on_each_member's_sign": {"agree": 3, "disagree": 0}, "on_each_pair's_order": {"agree": 2, "disagree": 0, "too_close_to_tell": 1}}, "PBE0-D3(BJ) against ωB97M-V": {"on_each_member's_sign": {"agree": 3, "disagree": 0}, "on_each_pair's_order": {"agree": 2, "disagree": 0, "too_close_to_tell": 1}, "mean_difference": -0.0667, "mean_absolute_difference_as_percent_of_the_mean_size": 6.9, "mean_absolute_difference_in_changes_between_members_as_percent_of_their_mean_size": 23.1}, "r²SCAN-D4 against ωB97M-V": {"on_each_member's_sign": {"agree": 3, "disagree": 0}, "on_each_pair's_order": {"agree": 2, "disagree": 0, "too_close_to_tell": 1}, "mean_difference": 0.7, "mean_absolute_difference_as_percent_of_the_mean_size": 36.2, "mean_absolute_difference_in_changes_between_members_as_percent_of_their_mean_size": 15.4}, "LC-ωPBE-D3(BJ) against ωB97M-V": {"on_each_member's_sign": {"agree": 3, "disagree": 0}, "on_each_pair's_order": {"agree": 2, "disagree": 0, "too_close_to_tell": 1}, "mean_difference": -0.533, "mean_absolute_difference_as_percent_of_the_mean_size": 27.6, "mean_absolute_difference_in_changes_between_members_as_percent_of_their_mean_size": 7.7}, "CCSD(T) against ωB97M-V": {"on_each_member's_sign": {"agree": 2, "disagree": 0}, "on_each_pair's_order": {"agree": 1, "disagree": 0}, "mean_difference": 1.25, "mean_absolute_difference_as_percent_of_the_mean_size": 56.8, "mean_absolute_difference_in_changes_between_members_as_percent_of_their_mean_size": 70.0}}}, {"quantity": "the product's shortest bond from the centre to that ligand, in Å", "methods_and_checks": ["B3LYP-D4 in C-PCM water, with no outer waters. Each species' form was chosen by ωB97M-V, allowing for outer waters, and so needn't be its lowest without them, or in another method."], "members": [{"member": "n = 1", "note": "In [Ga(NO₃)(H₂O)₅]²⁺.", "B3LYP-D4": 1.992}, {"member": "n = 2", "note": "In [Ga(NO₃)₂(H₂O)₄]⁺.", "B3LYP-D4": 2.0}, {"member": "n = 3", "note": "In [Ga(NO₃)₃(H₂O)₃].", "B3LYP-D4": 2.005}]}]}